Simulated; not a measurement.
{"formula": "K3Y2BiS6", "space_group": "C2/m", "property": "relaxed structure and formation energy", "method": {"name": "r²SCAN+rVV10", "program": "dft"}, "notes": ["A learned potential took the relaxation's first steps, and DFT finished it. No distortion of lower symmetry was looked for, except any that an order of spins or orbitals brings, so the crystal may be unstable against one.", "The values with spin–orbit coupling rest on a further run, with no atom moved. All the others leave it out. In our tests on four compounds of Pb, formation energies lay 0.12 eV per atom below measured enthalpies on average without the coupling, and 0.03 below with it.", "The hull is built from a list of measured and predicted phases of these elements, in the same method. Most of those were relaxed by a learned potential and then loosely by DFT, which in a few left the potential's cell as it was.", "In our tests the cohesive energies of 22 transition metals missed by 0.4 eV per atom on average, and a compound carries its elements' errors in proportion.", "Without spin–orbit coupling, which lowers free atoms of Tl, Pb, Bi and Po, the cohesive energy is too high.", "A label such as K1 counts that element's sites, in the structure's order.", "Our list of phases has no other structure of this formula, so none was compared.", "Without spin–orbit coupling, the gap in r²SCAN+rVV10 of a compound of Pb, Bi or Po can be far wider than the real one, as it is in PbTe and Bi₂Te₃.", "With spin–orbit coupling a gap in r²SCAN+rVV10 is usually too narrow, so it needn't be nearer the real one than the gap without."], "structure": {"cell": {"a": 7.032, "b": 12.176, "c": 7.635, "beta": 107.88}, "sites": [["K", "2a", 0, 0, 0], ["K", "4g", 0, 0.336, 0], ["Y", "4h", 0, 0.1669, 0.5], ["Bi", "2d", 0, 0.5, 0.5], ["S", "4i", 0.2278, 0, 0.7065], ["S", "8j", 0.2397, 0.3295, 0.7073]], "relaxed_in": "r²SCAN+rVV10", "before_relaxation": {"source": "a calculated one from the Alexandria database", "space_group": "C2/m", "cell": {"a": 7.096, "b": 12.29, "c": 7.742, "beta": 107.79}, "sites": [["K", "2a", 0, 0, 0], ["K", "4g", 0, 0.3356, 0], ["Y", "4h", 0, 0.1669, 0.5], ["Bi", "2d", 0, 0.5, 0.5], ["S", "4i", 0.2265, 0, 0.7042], ["S", "8j", 0.239, 0.3293, 0.7046]]}}, "values": {"formation_energy_eV_per_atom": -1.791, "energy_above_hull_meV_per_atom": 0, "cohesive_energy_eV_per_atom": 4.5, "band_gap_eV": 3.04, "gap_is_direct": false, "least_direct_gap_eV": 3.34, "density_g_per_cm3": 3.72, "volume_Å3_per_atom": 25.92, "magnetic_order": "none", "formation_energy_with_spin_orbit_eV_per_atom": -1.76, "band_gap_with_spin_orbit_eV": 2.71, "least_direct_gap_with_spin_orbit_eV": 2.72, "dimensions_of_bonding": 3, "is_polar": false, "nearest_neighbours_Å": {"Y–S": 2.76, "Bi–S": 2.83, "K–S": 3.13}, "neighbours": {"K1": "6 S (2 at 3.13 and 4 at 3.19 Å) [KS₆ octahedron, angles 79 to 101°]", "K2": "6 S (2 at 3.14, 2 at 3.17 and 2 at 3.19 Å) [KS₆ octahedron, angles 79 to 102°]", "Y": "6 S at 2.76 Å [YS₆ octahedron, angles 85 to 93°]", "Bi": "6 S at 2.83 Å [BiS₆ octahedron, angles 86 to 94°]", "S1": "2 Y at 2.76 Å, 1 Bi at 2.83 Å and 3 K (1 at 3.13 and 2 at 3.17 Å)", "S2": "2 Y at 2.76 Å, 1 Bi at 2.83 Å and 3 K (1 at 3.14 and 2 at 3.19 Å)"}, "shortest_distances_of_other_pairs_Å": {"K–K": 3.99}, "lowest_mixture_of_other_formulas": [{"formula": "KYS2", "space_group": "R-3m", "share_of_atoms": 0.5, "formation_energy_eV_per_atom": -2.206, "structure_is_from": "the Materials Project"}, {"formula": "K3YBi2S6", "space_group": "C2/m", "share_of_atoms": 0.5, "formation_energy_eV_per_atom": -1.372, "structure_is_from": "Alexandria"}], "energy_above_that_mixture_meV_per_atom": -2}, "notes_on_the_results": {"notes": ["Through its 6 S, Y shares edges with 3 Y and 3 Bi. Through its 6 S, Bi shares edges with 6 Y. That count leaves out K.", "The formation energy is relative to bcc K, hcp Y (ferromagnetic in r²SCAN+rVV10, unlike the real metal; the moments lower that metal by about 40 meV per Y atom), rhombohedral Bi and orthorhombic S₈.", "No moments survive from a start with parallel spins.", "The band gap is indirect, from a point near k = (0.23, 0.02, −0.08) to the zone-boundary point k = (0, 1, 0). The least direct gap lies at a point near k = (0, 0.76, 0). Here k is in the reciprocal axes of the conventional cell."], "on_the_method": {"known_error": "On compounds with a large volume per atom in our tests, it missed measured formation enthalpies by 0.06 eV per atom and volumes by 1.7% on average. Its competing phases and elements may have used any of our builds. Put on one zero, their energies agreed within 0.13 meV per atom in nine of ten, but about one magnetic run in fifty ended in another state."}}, "run_times": {"relaxation_and_ground_state": ["The learned potential PET-MAD, first guess at the structure, which DFT may not use (12 atoms): 15 s on 4 vCPUs (Intel Xeon).", "r²SCAN+rVV10 single point, 2 runs (12 atoms): 7 s (3×3×3 k-mesh) and 8 s (30 k-points, spin-polarised) on 4 vCPUs (AMD EPYC).", "r²SCAN+rVV10 single point (12 atoms, 135 k-points): 8 s on 16 vCPUs (AMD EPYC).", "r²SCAN+rVV10 relaxation (12 atoms, 30 k-points, 5 steps): 10 s on 16 vCPUs (AMD EPYC).", "r²SCAN+rVV10 single point with band energies, 3 runs (12 atoms, 32 k-points): from 5 s (bands at 41 k-points) to 21 s (bands at 34 k-points) on 16 vCPUs, summing to 33 s.", "r²SCAN+rVV10 single point with band energies (12 atoms, 32 k-points, bands at 17 k-points): 14 s on 4 vCPUs (AMD EPYC).", "r²SCAN+rVV10+SOC single point with band energies, 2 runs (12 atoms, 3×3×3 k-mesh): 8 s (with a search for the band edges over many further k-points) and 10 s (bands at 13 k-points) on 16 vCPUs (AMD EPYC).", "Together these used 21 vCPU-minutes."]}}